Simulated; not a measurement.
{"formula": "RaGa2GeSe6", "space_group": "P1", "property": "electric field gradients and quadrupole couplings", "method": {"name": "r²SCAN+rVV10", "program": "dft", "known_error": "In our tests on 74 crystals, 83 quadrupole couplings of various elements lay typically 10% from the measured ones, and within 25% four times in five, though small ones can be far off."}, "notes": ["The gradients are for atoms at rest. Vzz is the tensor's principal value of largest size. A coupling is the size of eQVzz/h, for the isotope's tabulated quadrupole moment Q (Stone, IAEA, INDC(NDS)-0833, 2021). A site's number counts its element's sites in the structure's order.", "We haven't compared a gradient at Ra with measurement, so the known error doesn't cover it.", "The values leave out spin–orbit coupling.", "The remaining notes are on the crystal's structure and ground state.", "Nearly all the compounds of Ra from which the hull is built are copies of like elements' compounds, so a missing competing phase is likelier than usual.", "The gap in r²SCAN+rVV10 is typically 20 to 30% too narrow, by our tests.", "With spin–orbit coupling a gap in r²SCAN+rVV10 is usually too narrow, so it needn't be nearer the real one than the gap without."], "caution": "Some of these results are doubtful; see the notes after them.", "structure": {"cell": {"a": 6.536, "b": 6.582, "c": 6.645, "alpha": 99.63, "beta": 101.72, "gamma": 99.45}, "sites": [["Ra", "1a", 0, 0, 0], ["Ga", "1a", 0.5408, 0.3883, 0.8224], ["Ga", "1a", 0.804, 0.529, 0.4076], ["Ge", "1a", 0.3881, 0.8125, 0.5485], ["Se", "1a", 0.1244, 0.5815, 0.272], ["Se", "1a", 0.2521, 0.126, 0.5783], ["Se", "1a", 0.4408, 0.7276, 0.8834], ["Se", "1a", 0.5733, 0.2537, 0.138], ["Se", "1a", 0.718, 0.8739, 0.4548], ["Se", "1a", 0.8825, 0.4423, 0.7454]], "relaxed_in": "r²SCAN+rVV10", "starting_structure": "a guess, made by putting other elements into another crystal's structure, with its cell estimated from like compounds, by learned potentials and a fit to DFT's volumes"}, "values": {"sites": {"Ra": {"Vzz_1e21_V_per_m2": 2.58, "asymmetry": 0.75}, "Ga1": {"Vzz_1e21_V_per_m2": -2.63, "asymmetry": 0.6, "Vzz_axis": "at 22° to its shortest bond (to Se)", "isotope": "69Ga", "quadrupole_coupling_size_MHz": 10.9, "highest_NQR_line_MHz": 5.75}, "Ga2": {"Vzz_1e21_V_per_m2": 2.86, "asymmetry": 0.78, "Vzz_axis": "at 73° to its shortest bond (to Se)", "isotope": "69Ga", "quadrupole_coupling_size_MHz": 11.8, "highest_NQR_line_MHz": 6.49}, "Ge": {"Vzz_1e21_V_per_m2": 1.11, "asymmetry": 0.54, "isotope": "73Ge", "quadrupole_coupling_size_MHz": 5.28, "highest_NQR_line_MHz": 0.859}, "Se1": {"Vzz_1e21_V_per_m2": 29.2, "asymmetry": 0.97}, "Se2": {"Vzz_1e21_V_per_m2": -29.7, "asymmetry": 0.89}, "Se3": {"Vzz_1e21_V_per_m2": -30.9, "asymmetry": 0.83}, "Se4": {"Vzz_1e21_V_per_m2": -23.1, "asymmetry": 0.69}, "Se5": {"Vzz_1e21_V_per_m2": -30.5, "asymmetry": 0.88}, "Se6": {"Vzz_1e21_V_per_m2": -24.8, "asymmetry": 0.42}}}, "ground_state": {"method": "r²SCAN+rVV10", "program": "dft", "energy_above_hull_meV_per_atom": 0, "magnetic_order": "none"}, "notes_on_the_results": {"notes": ["By Löwdin's projections, Ga1's p orbital along the axis of Vzz holds 0.61 electrons, and the two across it 0.58 each on average; Ga2's p orbital along the axis of Vzz holds 0.56 electrons, and the two across it 0.60 each on average. These counts move charge from anions to cations, so they compare only between sites with like neighbours, and to about 0.03 electron. In our tests an imbalance of under 0.2 electron followed the gradient poorly.", "Where the asymmetry is near 1, Vzz's sign and axis say little."]}, "run_times": {"this_property": ["r²SCAN+rVV10 single point with electric field gradients (10 atoms, 168 k-points): 43 s on 16 vCPUs (Intel Xeon).", "r²SCAN+rVV10 single point (10 atoms, 168 k-points): 51 s on 16 vCPUs (Intel Xeon).", "Together these used 25 vCPU-minutes."]}}